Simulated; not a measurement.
{"formula": "BaCd2As2", "space_group": "P-3m1", "property": "spin–orbit splittings at the band edges", "method": {"name": "r²SCAN with spin–orbit coupling", "program": "dft", "known_error": "In our tests on 11 semiconductors with no atom heavier than tellurium, r²SCAN's split-off energies were typically 5% under the measured ones (in Carrier and Wei, arXiv:cond-mat/0403409), while its gaps are usually too narrow, and its spin splittings have had only one test against measurement (Sakano et al., arXiv:1205.3005)."}, "notes": ["The bands, and so the gap, were made self-consistent with spin–orbit coupling, with no atom moved.", "The crystal has an inversion, which with time reversal keeps every level twofold, so no band's spins are split."], "caution": "The crystal's structure or ground state is in some doubt; see the notes after the results.", "values": {"r²SCAN_gap_without_the_coupling_eV": 0.76, "r²SCAN_gap_with_the_coupling_eV": 0.67, "valence_top_at": "Γ", "conduction_bottom_at": "A", "valence_split_off_energy_eV": 0.28, "valence_spin_splitting_meV": 0, "valence_spin_splitting_coefficient_α_eV_Å": 0, "conduction_spin_splitting_meV": 0, "conduction_spin_splitting_coefficient_α_eV_Å": 0}, "measured": ["The measured band gap is 0.73 eV, at 298 K, by photoluminescence, on a powder, taken here to be of the form with space group P-3m1 (Pike et al., Chemistry of Materials, 2025).", "A measured gap includes the effects of vibrations and of spin–orbit coupling, which usually narrow it, and an optical one is lower again by the exciton's binding. Where the gap is indirect, a value that isn't said to be direct or indirect may be the lowest direct gap.", "Measured: band gap 0.4 eV (CaAl2Si2-type trigonal, ceramic, four-probe electrical resistivity versus temperature).", "Measured: band gap 0.73 eV (powder, photoluminescence)."], "structure": {"cell": {"a": 4.521, "c": 7.688}, "sites": [["Ba", "1a", 0, 0, 0], ["Cd", "2d", "1/3", "2/3", 0.3708], ["As", "2d", "1/3", "2/3", 0.7367]], "relaxed_in": "r²SCAN+rVV10", "starting_structure": "a calculated one from the Materials Project"}, "ground_state": {"method": "r²SCAN+rVV10", "program": "dft", "energy_above_hull_meV_per_atom": 0, "magnetic_order": "none"}, "notes_on_the_results": {"notes": ["Without the coupling, the valence edge at Γ has three levels within 134 meV. With it, the second pair of levels there lies 83 meV lower than the first, and the third 344 meV lower. That fits one threefold level which the crystal field has split, with a split-off energy of 280 meV, though the levels' orbitals weren't examined.", "Without the coupling, the conduction edge isn't a threefold level that lies clear of the other bands, so it gets no split-off energy.", "The remaining notes are on the crystal's structure and ground state.", "Learned potentials relaxed some other structures of this formula and put them higher, and DFT didn't calculate them, so one may still be lower.", "At its size, the gap in r²SCAN+rVV10 is typically 20 to 40% too narrow, by our tests, and can be under half the real one."]}, "run_times": {"this_property": ["r²SCAN single point, 2 runs (5 atoms): 4 s (75 k-points) and 6 s (320 k-points) on 4 vCPUs (AMD EPYC).", "r²SCAN single point with band energies, 5 runs (5 atoms, 196 k-points): from 5 s (bands at 6 k-points) to 11 s (bands at 118 k-points) on 4 vCPUs (AMD EPYC), summing to 35 s.", "r²SCAN+SOC single point with band energies (5 atoms, 144 k-points, with a search for the band edges over many further k-points): 6 s on 16 vCPUs (AMD EPYC).", "Together these used 4.6 vCPU-minutes."]}}